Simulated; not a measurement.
{"formula": "C6H12Ga4O18P6", "space_group": "P-1", "property": "relaxed structure and formation energy", "method": {"name": "r²SCAN+rVV10", "program": "dft", "known_error": "On molecular and organic crystals with hydrogen in our tests, none with a Hubbard U, it put 14 formation energies 0.1 eV per atom below their measured enthalpies, and made volumes 5% too small, on average. Its competing phases and elements may have used one too. Put on one zero, their energies agreed within 0.13 meV per atom in nine of ten, but about one magnetic run in fifty ended in another state."}, "notes": ["The hull is built from a list of measured and predicted phases of these elements, in the same method. Most of those were relaxed by a learned potential and then loosely by DFT, which in a few left the potential's cell as it was.", "The formation energy leaves out zero-point energy, which matters with so much hydrogen.", "The groups are judged by their atoms' distances, and leave out bonds to metals.", "A label such as Ga1 counts that element's sites, in the structure's order.", "Our list of phases has no other structure of this formula, so none was compared.", "The gap in r²SCAN+rVV10 is typically 20 to 30% too narrow, by our tests."], "values": {"formation_energy_eV_per_atom": -1.44, "energy_above_hull_meV_per_atom": 9, "cohesive_energy_eV_per_atom": 4.9, "band_gap_eV": 5.5, "gap_is_direct": false, "least_direct_gap_eV": 5.58, "density_g_per_cm3": 2.83, "volume_Å3_per_atom": 10.66, "magnetic_order": "none", "covalent_groups_of_non_metals_per_formula_unit": {"C2H4O6P2": 3}, "dimensions_of_bonding": 3, "is_polar": false, "nearest_neighbours_Å": {"H–C": 1.09, "P–O": 1.51, "Ga–O": 1.8}, "neighbours": {"Ga1": "4 O at 1.80 to 1.84 Å [GaO₄ tetrahedron, angles 105 to 114°]", "Ga2": "5 O at 1.84 to 2.02 Å [GaO₅ trigonal bipyramid]", "H1, H2, H3, H4, H5 and H6": "1 C at 1.09 to 1.10 Å", "C1, C2 and C3": "2 H at 1.09 to 1.10 Å (106 to 107° apart), 1 C at 1.52 to 1.53 Å and 1 P at 1.79 to 1.80 Å (C–C–P 110 to 115°)", "P1, P2 and P3": "3 O at 1.51 to 1.55 Å and 1 C at 1.79 to 1.80 Å", "O1, O2, O3, O4, O5, O6, O7 and O9": "1 P at 1.51 to 1.55 Å and 1 Ga at 1.80 to 1.91 Å (P–O–Ga 129 to 150°)", "O8": "1 P at 1.51 Å and 1 Ga at 2.02 Å (P–O–Ga 131°)"}, "lowest_mixture_of_other_formulas": [{"formula": "GaPO4", "space_group": "P3_121", "share_of_atoms": 0.47, "formation_energy_eV_per_atom": -2.347, "structure_is_from": "the Materials Project"}, {"formula": "CH4", "space_group": "I-43m", "share_of_atoms": 0.326, "formation_energy_eV_per_atom": -0.258, "structure_is_from": "the Materials Project"}, {"formula": "GaP3O9", "space_group": "Cc", "share_of_atoms": 0.113, "formation_energy_eV_per_atom": -2.329, "structure_is_from": "the Materials Project"}, {"formula": "C", "share_of_atoms": 0.065}, {"formula": "P", "share_of_atoms": 0.026}], "energy_above_that_mixture_meV_per_atom": 9}, "measured": ["Measured at an unlisted temperature: a = 5.148 Å, b = 8.035 Å, c = 12.383 Å, α = 91.34°, β = 101.40° and γ = 90.86° (Inorganic Chemistry, 2001; COD 4320706). The relaxed volume is 2.2% smaller. In the measured cell, the relaxed fractional coordinates put every atom but H within 0.10 Å of its measured place, and every H within 0.22 Å. A measured place of H is often rough, above all where it was found with X-rays, which hardly see H and put it too near the atom that it is bonded to.", "Measured: volume 10.91 Å³/atom (diffraction)."], "structure": {"cell": {"a": 5.083, "b": 7.991, "c": 12.293, "alpha": 91.52, "beta": 100.61, "gamma": 90.55}, "sites": [["Ga", "2i", 0.0051, 0.1147, 0.2389], ["Ga", "2i", 0.4569, 0.4408, 0.6901], ["H", "2i", -0.0298, 0.3863, 0.9596], ["H", "2i", 0.0589, 0.8334, 0.042], ["H", "2i", 0.2386, 0.8944, 0.4882], ["H", "2i", 0.4318, 0.1421, 0.9466], ["H", "2i", 0.4148, 0.9839, 0.6131], ["H", "2i", 0.4642, 0.3608, 0.9487], ["C", "2i", 0.0534, 0.2709, 0.9318], ["C", "2i", 0.3535, 0.2578, 0.9775], ["C", "2i", 0.4382, 0.934, 0.5316], ["P", "2i", 0.004, 0.7331, 0.2169], ["P", "2i", 0.3646, 0.2512, 0.4494], ["P", "2i", 0.4416, 0.2592, 0.1256], ["O", "2i", 0.0889, 0.2062, 0.3764], ["O", "2i", 0.1111, 0.0997, 0.7483], ["O", "2i", 0.1454, 0.4156, 0.7475], ["O", "2i", 0.2567, 0.7761, 0.8517], ["O", "2i", 0.2904, 0.1106, 0.1662], ["O", "2i", 0.3029, 0.7296, 0.2642], ["O", "2i", 0.3046, 0.3153, 0.5587], ["O", "2i", 0.3725, 0.4268, 0.1726], ["O", "2i", 0.475, 0.6308, 0.6097]], "relaxed_in": "r²SCAN+rVV10", "before_relaxation": {"source": "a measured one from the Crystallography Open Database", "space_group": "P-1", "cell": {"a": 5.148, "b": 8.035, "c": 12.383, "alpha": 91.34, "beta": 101.4, "gamma": 90.86}, "sites": [["Ga", "2i", 0.003, 0.115, 0.2393], ["Ga", "2i", 0.4597, 0.4421, 0.6892], ["H", "2i", 0.0116, 0.386, 0.9587], ["H", "2i", 0.0329, 0.8156, 0.0405], ["H", "2i", 0.2573, 0.9104, 0.4874], ["H", "2i", 0.4025, 0.149, 0.9459], ["H", "2i", 0.4254, 0.9893, 0.6035], ["H", "2i", 0.4456, 0.3509, 0.948], ["C", "2i", 0.0606, 0.2767, 0.929], ["C", "2i", 0.3558, 0.2566, 0.9784], ["C", "2i", 0.439, 0.9336, 0.5318], ["P", "2i", 0.0003, 0.7315, 0.2188], ["P", "2i", 0.3695, 0.2507, 0.4484], ["P", "2i", 0.4374, 0.2585, 0.1261], ["O", "2i", 0.0954, 0.2045, 0.3763], ["O", "2i", 0.1033, 0.0998, 0.7482], ["O", "2i", 0.1516, 0.412, 0.7434], ["O", "2i", 0.2679, 0.7816, 0.8476], ["O", "2i", 0.2766, 0.1147, 0.164], ["O", "2i", 0.2955, 0.7224, 0.2648], ["O", "2i", 0.3179, 0.3174, 0.5564], ["O", "2i", 0.3754, 0.426, 0.1714], ["O", "2i", 0.4763, 0.6336, 0.612]]}}, "notes_on_the_results": {"notes": ["DFT reaches this structure both by itself and after a learned potential has taken the relaxation's first steps. No distortion of lower symmetry was looked for, except any that an order of spins or orbitals brings, so the crystal may be unstable against one.", "Through its 4 O, Ga1 shares corners with 4 P. Through its 5 O, Ga2 shares corners with 5 P. Through its 1 C and 3 O, each P shares corners with 3 Ga.", "The formation energy is relative to α-Ga, H₂ molecules, graphite, black P (measured enthalpies usually start from red P or else from white P, which lies higher) and O₂ molecules.", "The relaxed crystal is itself among the listed phases, and the Materials Project or the COD lists a sample in its space group.", "No moments survive from a start with parallel spins.", "The band gap is indirect, from the zone-boundary point k = (0.5, 0, −0.5) to Γ. The least direct gap lies at Γ. Here k is in the reciprocal axes of the conventional cell."]}, "run_times": {"relaxation_and_ground_state": ["The learned potential PET-MAD, first guess at the structure, which DFT may not use (46 atoms): 20 s on 4 vCPUs (Intel Xeon).", "r²SCAN+rVV10 single point (46 atoms, 24 k-points, spin-polarised): 55 s on 4 vCPUs (Intel Xeon 6975P-C).", "r²SCAN+rVV10 single point, 2 runs (46 atoms): 15 s (24 k-points, spin-polarised) and 54 s (96 k-points) on 16 vCPUs.", "r²SCAN+rVV10 relaxation (46 atoms, 24 k-points, 9 steps): 28 s on 16 vCPUs (AMD EPYC).", "r²SCAN+rVV10 relaxation (46 atoms, 16 k-points, 7 steps): 32 s on 4 vCPUs (AMD EPYC 9R45).", "r²SCAN+rVV10 single point with band energies (46 atoms, 24 k-points, bands at 107 k-points): 4 s on one H100 GPU.", "r²SCAN+rVV10 single point with band energies (46 atoms, 24 k-points, bands at 29 k-points): 9 s on 16 vCPUs (AMD EPYC).", "Together these used 35 vCPU-minutes and 4 s of an H100."]}}